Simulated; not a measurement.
{"formula": "La3Ga4Ge4", "space_group": "Immm", "property": "electric field gradients and quadrupole couplings", "method": {"name": "r²SCAN", "program": "dft", "known_error": "In our tests on 74 crystals, 83 quadrupole couplings of various elements lay typically 10% from the measured ones, and within 25% four times in five, though small ones can be far off."}, "notes": ["The gradients are for atoms at rest. Vzz is the tensor's principal value of largest size. A coupling is the size of eQVzz/h, for the isotope's tabulated quadrupole moment Q (Stone, IAEA, INDC(NDS)-0833, 2021). A site's number counts its element's sites in the structure's order.", "At La1, La2, Ge1 and Ge2, a coarser mesh of k-points may change the gradient by up to a quarter, or by 0.04 × 10²¹ V/m² where it is small."], "caution": "The crystal's structure or ground state is in some doubt; see the notes after the results.", "structure": {"cell": {"a": 4.186, "b": 4.469, "c": 26.609}, "sites": [["La", "2a", 0, 0, 0], ["La", "4j", 0.5, 0, 0.1434], ["Ga", "4i", 0, 0, 0.2475], ["Ga", "4j", 0.5, 0, 0.4036], ["Ge", "4i", 0, 0, 0.4523], ["Ge", "4j", 0.5, 0, 0.3083]], "relaxed_in": "r²SCAN", "starting_structure": "a calculated one from the Alexandria database"}, "values": {"sites": {"La1": {"Vzz_1e21_V_per_m2": -1.16, "asymmetry": 0.48, "isotope": "139La", "quadrupole_coupling_size_MHz": 5.76, "highest_NQR_line_MHz": 1.21}, "La2": {"Vzz_1e21_V_per_m2": -4.9, "asymmetry": 0.62, "isotope": "139La", "quadrupole_coupling_size_MHz": 24.4, "highest_NQR_line_MHz": 5.02}, "Ga1": {"Vzz_1e21_V_per_m2": 2.9, "asymmetry": 0.78, "Vzz_axis": "along b", "isotope": "69Ga", "quadrupole_coupling_size_MHz": 12.0, "highest_NQR_line_MHz": 6.57}, "Ga2": {"Vzz_1e21_V_per_m2": -3.4, "asymmetry": 0.71, "Vzz_axis": "along b", "isotope": "69Ga", "quadrupole_coupling_size_MHz": 14.0, "highest_NQR_line_MHz": 7.59}, "Ge1": {"Vzz_1e21_V_per_m2": 8.07, "asymmetry": 0.79, "isotope": "73Ge", "quadrupole_coupling_size_MHz": 38.3, "highest_NQR_line_MHz": 6.04}, "Ge2": {"Vzz_1e21_V_per_m2": 4.53, "asymmetry": 0.53, "isotope": "73Ge", "quadrupole_coupling_size_MHz": 21.5, "highest_NQR_line_MHz": 3.5}}}, "ground_state": {"method": "r²SCAN", "program": "dft", "energy_above_hull_meV_per_atom": 111, "magnetic_order": "none"}, "notes_on_the_results": {"notes": ["By Löwdin's projections, Ga1's p orbital along the axis of Vzz holds 0.59 electrons, and the two across it 0.65 each on average; Ga2's p orbital along the axis of Vzz holds 0.87 electrons, and the two across it 0.70 each on average. These counts move charge from anions to cations, so they compare only between sites with like neighbours, and to about 0.03 electron. In our tests an imbalance of under 0.2 electron followed the gradient poorly.", "The remaining notes are on the crystal's structure and ground state.", "Another structure of this formula, one from Alexandria in space group P2/m, lies 100 meV per atom below the crystal."]}, "run_times": {"this_property": ["r²SCAN single point with electric field gradients, 2 runs (11 atoms): 11 s (400 k-points) and 27 s (880 k-points) on 16 vCPUs (Intel Xeon).", "r²SCAN single point (11 atoms, 392 k-points): 24 s on 16 vCPUs (Intel Xeon).", "Together these used 17 vCPU-minutes."]}}